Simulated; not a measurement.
{"formula": "CuScO2", "space_group": "P6_3/mmc", "property": "point defect", "of": {"defect": "Sc on Cu's site"}, "method": {"name": "HSE06 supercell at one k-point, with the atoms held where r²SCAN left them after a search in PBEsol, and corrected for its size", "program": "VASP 6.6.1, with our DFT code for the band gap and the permittivities, and pydefect 0.10.1 for the correction", "known_error": "This sort of defect wasn't checked systematically, but donors' levels deeper than 0.1 eV were 0.3 eV from measured ones on average, and anion vacancies' 0.5 eV."}, "notes": ["Charges from +2 to −4 were calculated, in a supercell of 72 atoms whose images lie 9.6 Å apart. There, at one mean-value k-point, away from Γ, VASP relaxed 20 defect structures with PBEsol, and then, with r²SCAN, the best at each charge that the defect held. A relaxation stops, often at its first step in the second functional, once it is predicted to gain under 4 meV more in the first or 8 meV in the second, and that gain is counted. One that runs out of steps may have up to 50 meV left. The size correction (after Kumagai and Oba) uses a static permittivity of 8.0 to 14.7 by axis.", "Where Sc has a partly filled d or f shell, its levels are less sure, since its structures and spins are r²SCAN's, and a hybrid too can misplace such a shell.", "Only the nearest neighbours are listed, so longer bonds may be left out.", "The remaining notes are on the crystal's structure and ground state.", "r²SCAN binds monovalent Cu in oxides too weakly against divalent Cu and the metal, by about 0.1 eV for each Cu atom in our test against measurement. So it makes Cu₂O unstable against CuO and Cu, though the real one is stable.", "r²SCAN puts Cu's and Ag's filled d levels too high, so such a compound's gap is typically 0.8 to 1.5 eV too narrow, and can close."], "structure": {"cell": {"a": 3.216, "c": 11.351}, "sites": [["Cu", "2c", "1/3", "2/3", 0.25], ["Sc", "2a", 0, 0, 0], ["O", "4f", "1/3", "2/3", 0.0895]], "relaxed_in": "r²SCAN", "starting_structure": "a measured one from the Crystallography Open Database"}, "values": {"host_band_gap_eV": 3.67, "stable_charges": [2, 1, 0, -1, -2, -4], "transition_levels": [{"charges": "+2/+1", "above_valence_band_eV": 1.95, "below_conduction_band_eV": 1.72}, {"charges": "+1/0", "above_valence_band_eV": 2.71, "below_conduction_band_eV": 0.96}, {"charges": "0/-1", "above_valence_band_eV": 2.88, "below_conduction_band_eV": 0.79}, {"charges": "-1/-2", "above_valence_band_eV": 3.04, "below_conduction_band_eV": 0.62}, {"charges": "-2/-4", "above_valence_band_eV": 3.22, "below_conduction_band_eV": 0.45}]}, "ground_state": {"method": "r²SCAN", "program": "our DFT code", "energy_above_hull_meV_per_atom": 12, "magnetic_order": "none"}, "notes_on_the_results": {"notes": ["VASP then ran HSE06 on seven of the defect's structures and on the perfect cell, with the atoms held. Those are the states that were stable in r²SCAN or might become so, and the hybrid hasn't tested any other charge. The valence-band top is the perfect cell's highest level, moved by r²SCAN's step from its k-point to the true top, and the gap of 3.7 eV is HSE06's by our DFT code.", "As the Fermi level rises through the gap, the defect's charge goes from +2 to +1, then 0, then −1, then −2, then −4. (+2/+1) lies 1.95 eV above the valence-band top and 1.72 eV below the conduction-band bottom. (+1/0) lies 2.71 eV above the valence-band top and 0.96 eV below the conduction-band bottom. (0/−1) lies 2.88 eV above the valence-band top and 0.79 eV below the conduction-band bottom. (−1/−2) lies 3.04 eV above the valence-band top and 0.62 eV below the conduction-band bottom. (−2/−4) lies 3.22 eV above the valence-band top and 0.45 eV below the conduction-band bottom. It takes more than one electron at once (negative U), and there the charge −3 lies 0.11 eV higher.", "Counting from the valence-band top, the study from r²SCAN's energies, in the same gap, has (+2/+1) at 2.03 eV; (+1/0) at 2.49 eV; (0/−1) at 2.74 eV; (−1/−2) at 2.82 eV; (−2/−4) at 3.03 eV.", "At a charge of +2, it has 2 O at 1.94 Å, where Cu had 2 O at 1.82 Å, and lies 1.0 Å off the site. At a charge of +1, with one unpaired electron and 68% of the atoms' spin on one Sc, it has 2 O at 1.99 Å, where Cu had 2 O at 1.82 Å, and lies 0.9 Å off the site. At a charge of 0, it has 2 O at 1.96 Å, where Cu had 2 O at 1.82 Å. At a charge of −1, with one unpaired electron and 48% of the atoms' spin on one Sc, it has 2 O at 1.98 Å, where Cu had 2 O at 1.82 Å. At a charge of −2, it has 2 O at 1.97 Å, where Cu had 2 O at 1.82 Å, and 2 Cu atoms have moved 0.7 Å towards the defect's site.", "The charges 0 and −1 are stable by 0.08 eV at most, which is within this method's error, so they may not all be stable. In the study in r²SCAN, the last electron at a charge of −4 is bound hardly more deeply, if at all, than one that traps itself in the perfect crystal, which gains perhaps 0.50 eV with its self-interaction avoided. So it may belong or pass to the host, and that charge may not be stable. HSE06 often makes so wide a gap too narrow, by a few tenths of an eV or, in the widest, by over 2 eV, so levels may lie further from one edge or both than is given, and one just inside the true gap may be missed."]}, "run_times": {"this_property": ["Our DFT code, r²SCAN single point (8 atoms, 98 k-points): 5 s on 4 vCPUs (AMD EPYC).", "Our DFT code, HSE06 single point with band energies (8 atoms, 98 k-points, bands at 4 k-points): 30 s on 16 vCPUs (AMD EPYC).", "Our DFT code, r²SCAN single point with band energies (8 atoms, 243 k-points, bands at 4 k-points): 5 s on 4 vCPUs (AMD EPYC).", "Our DFT code, r²SCAN DFPT Γ-point phonons, permittivity and Born charges with their ground state (8 atoms, 243 k-points, further k-points of its own for the field's response): 18 s on 16 vCPUs (AMD EPYC).", "pydefect, finite-size charge corrections, 28 runs: 2 to 3 s each on 4 vCPUs, summing to 70 s.", "Its runs, timed or not, include those on the perfect crystal, and the semilocal search for the defect's structures."]}}